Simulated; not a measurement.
{"material": "amorphous SiO₂/largely crystalline HfO₂ with an oxide layer of 50% Al and 50% Mg", "family": "dipole layers between amorphous silica and largely crystalline hafnia", "design": {"dopant": "Al", "codopant": "Mg", "share": 50}, "added_cations_1e14_per_cm2": {"Al": 3.63, "Mg": 3.63}, "method": "Learned potentials made this structure. NEP89 quenched the two films, and PET-MAD relaxed them, and then, with every mass set to 25 u, melted the middle of the stack at 5000 K, held it at 3200 K for 4.5 ps, cooled it to 1400 K in 9 ps and then to 100 K, and relaxed it. r²SCAN at 500 eV (PAW, Γ point, dipole correction) then relaxed it for up to 12 steps, towards 0.12 eV/Å. Atoms tagged 0 stayed where the potentials put them, and those tagged 2 moved as one body. The undoped stacks' and crystalline oxides' values were calculated beforehand in the DFT code, with the same PAW files. A threshold shift is the vacuum step of a blank, which is the same stack with a layer of HfO₂, less this stack's.", "check_against_measurements": "This method missed its check: for six elements, differences between mean shifts were 0.32 V off, where 0.25 was allowed and predicting no change gives 0.44. That supports a large change's direction, and not its size. The other quantities are unchecked. Measured with Al alone, in other stacks: +40 mV for each 10¹⁴/cm² (Suarez-Segovia et al., IEEE Electron Device Letters), and +0.12 V for 0.56 nm of its oxide (Zheng et al., IEEE Transactions on Electron Devices, 2022).", "limits": "There is no silicon channel, gate metal or fixed charge, and the layer was put at the interface by hand. The potentials have no explicit long-range electrostatics. PET-MAD's energies favour large dipoles more than r²SCAN's do, so it probably exaggerates differences between layers. The slab's free faces can set its gap. The melt's height is fixed by an assumed volume for each oxide, which the added thickness mostly repeats.", "note": "This is one small glass. Its step scatters from glass to glass by 0.6 to 1.2 V, depending on the layer, so only the mean of many is a prediction. A state's shares are as the DFT code divides it among the atoms, and another division would give other shares.", "zero_of_the_shifts": "The blank only adds HfO₂ to HfO₂, which should shift nothing, yet its vacuum step lies 0.26 ± 0.05 V from that of the stack with no layer, for an unknown cause. So the zero of these shifts is unsure by about that much, and those from the blank were mostly more negative than the measured ones.", "threshold_shift_of_all_cells_V": {"mean": -0.264, "standard_error": 0.083, "cells": 128, "mean_from_the_stack_with_no_layer": 0.0}, "r2SCAN": {"vacuum_step_hafnia_less_silica_eV": -1.053, "slab_gap_eV": 4.359, "highest_filled_state_shares": {"O": 0.95, "Si": 0.0, "Hf": 0.05, "Al": 0.0, "Mg": 0.0}, "lowest_empty_state_shares": {"O": 0.51, "Si": 0.07, "Hf": 0.38, "Al": 0.02, "Mg": 0.03}, "threshold_shift_V": -0.518, "largest_force_left_eV_per_angstrom": 0.038, "dopants": {"Al": {"effective_coordination_number": 4.19, "oxygen_bond_angstrom": 1.789, "share_of_its_oxygens_on_Si": 0.27, "share_of_its_oxygens_on_Hf": 0.73}, "Mg": {"effective_coordination_number": 3.83, "oxygen_bond_angstrom": 1.974, "share_of_its_oxygens_on_Si": 0.73, "share_of_its_oxygens_on_Hf": 0.33}}, "Si_O_Si_bridges": 41, "oxygens_on_one_Si": 13, "O_O_bonds": 0}, "structure_from_the_learned_potentials": {"cell_angstrom": [10.5, 10.5, 28.0], "elements": "O Si Si O O Si Si O O Si O O O O O O Si Si O O O O O Si O O O O O Si O O Si Si Si O O O O O Si O Si O O Si O Si O O O O O O Si Si Si O Si O Si O O O O O Si Si Si O O O O O O O Hf O O Hf Hf O Hf O Hf O O Hf O O O Hf O O Hf O Hf O O Hf O O O O Hf O O O Hf Hf O O O Hf O Hf O Hf O O O Hf O Hf O Hf O O O Hf O O Hf O O Hf O Hf O O O Hf O O Al O O Al O Mg Mg O O O Mg O O O Mg O Al Al", "tags": "011101101001001000001100111100000101100011010011010001100011010011011000122121121211212112122221111211222212211222212111211221121211122122112122111111111111111111", "positions_angstrom": [[3.617, 1.126, 7.291], [1.544, 1.3, 10.663], [7.962, 0.544, 11.83], [8.263, 0.864, 10.258], [2.63, 7.328, 5.464], [8.831, 8.047, 12.383], [4.004, 3.78, 13.357], [6.095, 4.151, 5.701], [9.99, 8.37, 13.518], [1.507, 3.139, 6.087], [9.418, 0.23, 5.918], [4.066, 8.92, 10.452], [2.141, 4.634, 5.848], [0.182, 6.115, 5.91], [6.228, 2.885, 10.025], [10.441, 2.784, 5.755], [6.279, 2.517, 5.892], [1.749, 6.162, 6.24], [7.219, 9.412, 6.77], [8.988, 1.961, 7.841], [1.116, 2.874, 15.469], [8.945, 1.382, 12.788], [2.459, 2.173, 5.19], [8.832, 9.543, 6.871], [5.57, 6.802, 11.083], [1.724, 0.163, 13.952], [1.749, 7.993, 9.943], [2.61, 8.333, 12.611], [9.32, 8.074, 6.474], [2.61, 7.685, 8.56], [4.846, 8.746, 6.231], [6.202, 2.205, 7.49], [6.778, 5.261, 6.692], [0.022, 7.89, 14.974], [9.443, 6.507, 6.846], [0.256, 1.281, 9.697], [4.644, 3.204, 11.987], [1.699, 2.822, 7.682], [9.465, 6.393, 8.478], [7.808, 2.2, 5.44], [2.579, 8.902, 11.07], [8.009, 6.812, 12.871], [3.26, 8.761, 6.008], [0.399, 5.384, 10.564], [5.09, 1.649, 5.175], [9.194, 1.832, 6.216], [2.843, 1.67, 9.775], [2.505, 9.331, 13.963], [9.324, 9.931, 8.369], [9.53, 7.707, 10.879], [3.969, 6.852, 8.874], [2.619, 8.9, 7.485], [6.53, 4.688, 8.192], [1.823, 10.297, 11.182], [6.162, 2.738, 11.622], [3.077, 2.262, 8.318], [6.088, 8.315, 7.137], [6.265, 6.781, 6.647], [10.112, 6.56, 9.952], [1.417, 2.344, 11.868], [3.602, 1.123, 5.66], [3.716, 2.432, 14.277], [8.343, 5.433, 6.347], [1.749, 6.509, 7.848], [6.434, 1.164, 12.054], [8.028, 9.452, 12.117], [5.746, 3.326, 8.568], [9.326, 0.911, 9.057], [5.019, 7.652, 9.894], [5.972, 8.356, 8.77], [3.092, 10.142, 5.157], [4.138, 3.494, 8.418], [9.684, 8.417, 16.26], [0.226, 7.942, 20.819], [0.274, 9.693, 22.774], [1.324, 9.696, 19.234], [1.64, 9.692, 21.299], [4.135, 6.339, 18.775], [4.317, 8.446, 16.922], [6.889, 2.685, 21.318], [0.146, 7.969, 18.728], [5.478, 0.94, 20.829], [7.763, 2.78, 17.117], [9.383, 9.544, 18.695], [9.481, 4.436, 22.41], [3.613, 1.039, 16.87], [8.333, 9.689, 22.839], [10.23, 4.602, 18.781], [1.168, 0.756, 17.307], [8.0, 4.435, 21.031], [6.661, 6.12, 19.191], [6.889, 6.186, 21.317], [3.076, 9.69, 22.834], [8.335, 6.189, 22.839], [1.64, 2.691, 21.296], [6.316, 10.024, 15.791], [5.37, 8.103, 18.712], [3.571, 3.954, 17.813], [6.112, 2.318, 16.097], [6.892, 9.687, 21.313], [8.578, 0.942, 17.204], [6.987, 7.677, 17.118], [5.519, 2.685, 22.79], [5.474, 4.435, 20.831], [1.639, 6.192, 21.299], [2.755, 7.942, 21.015], [6.143, 5.143, 16.868], [8.004, 7.937, 21.026], [9.479, 7.938, 22.409], [5.299, 4.532, 18.718], [9.253, 6.474, 18.625], [5.475, 7.931, 20.83], [8.334, 2.685, 22.843], [9.481, 0.938, 22.408], [5.52, 6.184, 22.79], [2.765, 9.716, 17.73], [0.224, 4.44, 20.818], [4.891, 1.078, 15.382], [9.353, 2.782, 18.674], [1.259, 6.104, 19.23], [0.276, 2.691, 22.775], [2.138, 2.587, 17.23], [6.648, 3.069, 18.844], [4.222, 4.439, 22.411], [5.518, 9.688, 22.78], [2.607, 5.995, 17.603], [0.993, 4.596, 17.193], [2.758, 0.939, 21.013], [8.776, 4.711, 17.071], [4.222, 7.938, 22.411], [1.751, 7.874, 17.477], [6.798, 9.53, 18.953], [10.28, 0.925, 18.718], [2.753, 4.444, 21.015], [0.275, 6.189, 22.776], [7.914, 9.506, 17.249], [0.228, 0.945, 20.817], [4.224, 0.938, 22.41], [3.408, 5.875, 15.763], [1.347, 2.669, 19.085], [8.006, 0.938, 21.023], [10.211, 4.307, 15.38], [3.077, 2.69, 22.826], [3.077, 6.192, 22.831], [8.632, 3.004, 13.344], [3.985, 9.493, 19.164], [2.614, 4.644, 13.149], [5.284, 8.608, 15.453], [5.166, 4.725, 13.984], [6.22, 6.244, 12.8], [2.277, 6.313, 14.231], [8.56, 3.132, 15.142], [1.69, 8.24, 14.906], [7.268, 3.627, 12.41], [0.983, 4.235, 11.958], [10.136, 3.98, 13.367], [0.301, 6.246, 14.96], [5.62, 7.143, 14.62], [1.633, 1.995, 13.795], [4.046, 9.6, 14.521], [7.667, 6.117, 17.674], [5.159, 5.671, 15.468]]}, "structure_after_r2SCAN": {"cell_angstrom": [10.5, 10.5, 28.0], "elements": "O Si Si O O Si Si O O Si O O O O O O Si Si O O O O O Si O O O O O Si O O Si Si Si O O O O O Si O Si O O Si O Si O O O O O O Si Si Si O Si O Si O O O O O Si Si Si O O O O O O O Hf O O Hf Hf O Hf O Hf O O Hf O O O Hf O O Hf O Hf O O Hf O O O O Hf O O O Hf Hf O O O Hf O Hf O Hf O O O Hf O Hf O Hf O O O Hf O O Hf O O Hf O Hf O O O Hf O O Al O O Al O Mg Mg O O O Mg O O O Mg O Al Al", "tags": "011101101001001000001100111100000101100011010011010001100011010011011000122121121211212112122221111211222212211222212111211221121211122122112122111111111111111111", "positions_angstrom": [[3.617, 1.126, 7.291], [1.519, 1.287, 10.64], [7.81, 0.537, 11.772], [8.18, 0.856, 10.215], [2.63, 7.328, 5.464], [8.679, 8.08, 12.361], [3.822, 3.813, 13.22], [6.095, 4.151, 5.701], [9.818, 8.484, 13.48], [1.507, 3.139, 6.087], [9.418, 0.23, 5.918], [4.067, 8.866, 10.512], [2.141, 4.634, 5.848], [0.182, 6.115, 5.91], [6.217, 2.873, 10.009], [10.441, 2.784, 5.755], [6.279, 2.517, 5.892], [1.749, 6.162, 6.24], [7.219, 9.412, 6.77], [8.988, 1.961, 7.841], [0.922, 2.969, 15.312], [8.784, 1.371, 12.738], [2.459, 2.173, 5.19], [8.832, 9.543, 6.871], [5.602, 6.74, 11.023], [1.504, 0.176, 13.874], [1.729, 8.016, 9.914], [2.437, 8.278, 12.582], [9.32, 8.074, 6.474], [2.61, 7.685, 8.56], [4.846, 8.746, 6.231], [6.202, 2.205, 7.49], [6.778, 5.261, 6.692], [-0.153, 7.943, 14.915], [9.443, 6.507, 6.846], [0.217, 1.235, 9.703], [4.496, 3.217, 11.872], [1.699, 2.822, 7.682], [9.465, 6.393, 8.478], [7.808, 2.2, 5.44], [2.554, 8.882, 11.055], [7.91, 6.826, 12.892], [3.26, 8.761, 6.008], [0.364, 5.459, 10.569], [5.09, 1.649, 5.175], [9.194, 1.832, 6.216], [2.821, 1.662, 9.762], [2.313, 9.362, 13.887], [9.324, 9.931, 8.369], [9.419, 7.736, 10.876], [3.969, 6.852, 8.874], [2.619, 8.9, 7.485], [6.53, 4.688, 8.192], [1.866, 10.307, 11.181], [6.021, 2.738, 11.589], [3.077, 2.262, 8.318], [6.088, 8.315, 7.137], [6.265, 6.781, 6.647], [10.036, 6.602, 9.962], [1.334, 2.35, 11.814], [3.602, 1.123, 5.66], [3.497, 2.47, 14.126], [8.343, 5.433, 6.347], [1.749, 6.509, 7.848], [6.284, 1.16, 11.995], [7.832, 9.445, 12.057], [5.746, 3.326, 8.568], [9.286, 0.902, 9.056], [5.025, 7.634, 9.886], [5.972, 8.356, 8.77], [3.092, 10.142, 5.157], [4.138, 3.494, 8.418], [9.516, 8.421, 16.227], [-0.137, 8.03, 20.635], [-0.088, 9.782, 22.59], [0.992, 9.786, 19.035], [1.278, 9.78, 21.115], [3.813, 6.41, 18.601], [4.044, 8.544, 16.738], [6.526, 2.773, 21.134], [-0.168, 8.062, 18.512], [5.115, 1.028, 20.645], [7.489, 2.862, 16.969], [9.051, 9.631, 18.572], [9.118, 4.524, 22.226], [3.33, 1.104, 16.717], [7.97, 9.777, 22.655], [9.889, 4.716, 18.612], [0.853, 0.833, 17.115], [7.638, 4.523, 20.847], [6.337, 6.216, 19.007], [6.526, 6.274, 21.133], [2.713, 9.778, 22.649], [7.972, 6.277, 22.655], [1.277, 2.779, 21.112], [6.081, 10.106, 15.644], [5.031, 8.171, 18.536], [3.275, 4.02, 17.654], [5.842, 2.392, 15.945], [6.53, 9.775, 21.129], [8.292, 1.016, 17.052], [6.682, 7.772, 16.922], [5.156, 2.773, 22.606], [5.111, 4.523, 20.647], [1.276, 6.28, 21.115], [2.392, 8.03, 20.831], [5.851, 5.223, 16.718], [7.641, 8.025, 20.842], [9.116, 8.026, 22.225], [4.993, 4.61, 18.548], [8.915, 6.572, 18.467], [5.112, 8.019, 20.646], [7.971, 2.773, 22.659], [9.118, 1.027, 22.224], [5.157, 6.272, 22.606], [2.464, 9.792, 17.554], [-0.139, 4.528, 20.634], [4.64, 1.125, 15.258], [9.057, 2.877, 18.49], [0.921, 6.185, 19.042], [-0.086, 2.779, 22.591], [1.862, 2.642, 17.091], [6.338, 3.146, 18.685], [3.859, 4.527, 22.227], [5.156, 9.776, 22.596], [2.294, 6.044, 17.435], [0.686, 4.65, 17.045], [2.395, 1.028, 20.829], [8.468, 4.817, 16.894], [3.86, 8.026, 22.227], [1.501, 7.933, 17.342], [6.442, 9.623, 18.781], [9.971, 1.005, 18.537], [2.391, 4.532, 20.831], [-0.088, 6.277, 22.592], [7.595, 9.606, 17.146], [-0.134, 1.033, 20.633], [3.861, 1.026, 22.226], [3.137, 5.943, 15.604], [1.041, 2.723, 18.924], [7.643, 1.026, 20.839], [9.988, 4.38, 15.241], [2.714, 2.778, 22.642], [2.714, 6.28, 22.646], [8.475, 2.994, 13.265], [3.652, 9.553, 18.998], [2.465, 4.707, 12.994], [5.09, 8.66, 15.317], [4.972, 4.745, 13.88], [6.131, 6.213, 12.773], [2.092, 6.405, 14.016], [8.378, 3.148, 15.037], [1.503, 8.3, 14.852], [7.095, 3.639, 12.394], [0.85, 4.22, 11.888], [9.944, 4.005, 13.24], [0.111, 6.306, 14.818], [5.384, 7.186, 14.472], [1.466, 2.002, 13.724], [3.861, 9.657, 14.36], [7.353, 6.212, 17.496], [4.876, 5.736, 15.325]]}, "run_times": ["melt and quench of 2 cells with the learned potential PET-MAD, 64 runs (162 atoms): 2,383 to 5,736 s each on 4 vCPUs (AMD EPYC, Intel Xeon).", "r²SCAN relaxation, 128 runs (162 atoms): 90 to 1,083 s each on 16 vCPUs (AMD EPYC, Intel Xeon).", "HSE06 single point, 4 runs (162 atoms): 473 to 665 s each on 16 vCPUs (AMD EPYC, Intel Xeon)."]}